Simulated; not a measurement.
{"formula": "SrCo(SeO4)2", "space_group": "R-3", "property": "effective masses", "method": {"name": "r²SCAN+U without spin–orbit coupling or phonons, as the bare bands' conductivity masses, averaged over each edge's carriers at 300 K", "program": "The DFT code and BoltzTraP2 26.3.1"}, "notes": ["A carrier's mass is the harmonic mean over directions.", "The distance to the next band is the least at one k-point, among the states within 0.1 eV of the edge.", "A density-of-states mass is that of one band with both spins which would hold as many carriers.", "The moments are held in their order, which a real crystal may have lost at 300 K. Another order, even of nearly the same energy, can halve or double a heavy mass.", "Values are capped at 50 mₑ. A heavier mass is only rough, and the interpolation's noise can make it far too light.", "These masses can depend strongly on the U, and with the same U two codes differed by a quarter in one of our tests. Real carriers in such a crystal may hop as small polarons, which are left out.", "Coordinates of k are in the reciprocal axes of the conventional cell.", "The remaining notes are on the crystal's structure and ground state.", "In our tests on oxides, the gap in r²SCAN with a U missed measured ones by 0.5 eV on average, and was about as often too wide as too narrow.", "r²SCAN+U can choose the wrong magnetic order, or give one to a crystal that really has none."], "caution": "Some of these results are doubtful; see the notes after them.", "values": {"electron_mass_mₑ": 0.51, "electron_masses_by_direction_mₑ": {"in the ab plane": 0.48, "along c": 0.6}, "electron_density_of_states_mass_mₑ": 0.33, "effective_density_of_conduction_states_at_300_K_per_cm3": 4.7e+18, "conduction_bottom_at": "Γ", "distance_to_the_next_conduction_band_of_its_spin_eV": 0.52, "distance_to_the_conduction_bottom_of_the_other_spin_eV": 0.08, "hole_mass_mₑ": 5.6, "hole_masses_by_direction_mₑ": {"in the ab plane": 3.8, "along c": "over 50"}, "hole_density_of_states_mass_mₑ": 9.2, "effective_density_of_valence_states_at_300_K_per_cm3": 7e+20, "valence_top_at": "zone-boundary point k = (0, 0.5, 1)", "distance_to_the_next_valence_band_of_its_spin_eV": 0.09, "distance_to_the_valence_top_of_the_other_spin_eV": 0.32}, "structure": {"cell": {"a": 4.963, "c": 21.615}, "sites": [["Sr", "3a", 0, 0, 0], ["Co", "3b", 0, 0, 0.5], ["Se", "6c", 0, 0, 0.2451], ["O", "6c", 0, 0, 0.3214], ["O", "18f", -0.0013, 0.3191, 0.224]], "relaxed_in": "r²SCAN+U (U = 2.3 eV on Co)", "starting_structure": "a calculated one from the Alexandria database"}, "ground_state": {"method": "r²SCAN+U", "program": "dft", "energy_above_hull_meV_per_atom": 51, "magnetic_order": "ferromagnetic", "kind_of_order_is_decided_in_this_method": false}, "notes_on_the_results": {"notes": ["Holes, whose edge lies at the zone-boundary point k = (0, 0.5, 1): 3.79 mₑ in the ab plane and 180 along c, with a harmonic mean of 5.63. Their density-of-states mass, that of one band with both spins which would hold as many carriers as all their valleys do, is 9.23 mₑ. At the edge's own wavevector, the next band of its spin lies 0.30 eV lower. Among the states within 0.1 eV of the edge, that vertical distance falls to about 0.09 eV. The other spin's edge lies about 0.32 eV lower.", "The remaining notes are on the crystal's structure and ground state.", "The magnetic order is undecided, since the lowest states are too close to rank with confidence."], "on_the_method": {"known_error": "We have no test on magnets or on bands as narrow as its holes', whose masses depend strongly on the functional and the U, and whose real carriers often hop as small polarons."}}, "run_times": {"this_property": ["r²SCAN+U single point with band energies, 5 runs (12 atoms, 256 k-points, spin-polarised): from 16 s (bands at 112 k-points) to 36 s (bands at 320 k-points) on 16 vCPUs (AMD EPYC), summing to 1.9 min.", "BoltzTraP2, band interpolation and Boltzmann transport (12 atoms, 6 bands, 439 irreducible k-points): 7 s on 4 vCPUs (Intel Xeon).", "Together these used 32 vCPU-minutes."]}}